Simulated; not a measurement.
{"formula": "SrCaZn2Bi4", "space_group": "I4mm", "property": "optical response and colour of a metal", "method": {"name": "r²SCAN+rVV10", "program": "dft", "known_error": "In our tests on 21 metals, its reflectance near 633 nm missed the measured one by 4 percentage points in the median, but by 19 to 28 in copper, TiN and AuAl₂, and in an earlier test by 38 in VN."}, "notes": ["The spectrum is that of independent particles, without local fields or spin–orbit coupling. The free electrons' damping isn't calculated, but taken as 0.1 eV. The transitions between bands are smeared by 0.1 eV, and their lifetimes, which would smooth peaks and dips, are left out.", "A reflectance is a flat surface's at normal incidence, and the colour is that of its mirror reflection in daylight. They and ε are means over polarisations. The film is free-standing and has that mean ε, and the sunlight is AM1.5G. The sphere is far smaller than the wavelength, and a value for a range is a mean over photon energy. The dip is the lowest clear local minimum from 390 to 750 nm, and its place is only rough.", "The lowest plasmon is taken as the first energy at which ε₁ rises through zero with an ε₂ under 2, or under 5 if that zero is sharp. The strongest peak of energy loss can lie far higher. Over 8 eV ε₁ often grazes zero, so the plasmon can be many eV wide, and another zero could have counted. Its energy hasn't been tested against measurement."], "values": {"unscreened_plasma_energy_of_free_electrons_eV": 4.2, "least_unscreened_plasma_energy_over_polarisations_eV": 0.87, "polarisation_of_plasmon_and_onset": "across c", "lowest_plasmon_eV": 12.26, "interband_onset_eV": null, "reflectance_percent": {"450 nm": 58, "550 nm": 45, "633 nm": 39, "650 nm": 38}, "permittivity_at_633_nm": {"ε1": 13, "ε2": 11}, "dip_in_reflectance": {"wavelength_nm": 710, "reflectance_percent": 34}, "interband_ε2": {"0.5 eV": 25, "0.75 eV": 16, "1 eV": 6.7, "1.25 eV": 4.0, "1.5 eV": 5.7, "2 eV": 12, "3 eV": 22, "5 eV": 8.2}, "colour_CIELAB": {"L*": 73, "a*": -1, "b*": -12, "C*": 12}, "sunlight_absorbed_by_an_opaque_piece_percent": 47, "daylight_through_a_10_nm_film_percent": 26, "width_of_hyperbolic_range_eV": 1.07, "absorption_of_a_small_sphere_in_water_um2_per_um3": {"400 to 700 nm": 8.7, "700 to 1350 nm": 8.5}, "mean_interband_ε2_from_800_to_2500_nm": 9.9}, "structure": {"cell": {"a": 4.503, "c": 22.249}, "sites": [["Sr", "2a", 0, 0, 0], ["Ca", "2a", 0, 0, 0.2373], ["Zn", "4b", 0, 0.5, 0.3651], ["Bi", "2a", 0, 0, 0.4435], ["Bi", "2a", 0, 0, 0.7859], ["Bi", "4b", 0, 0.5, 0.1226]], "relaxed_in": "r²SCAN+rVV10", "starting_structure": "a calculated one from the Open Quantum Materials Database"}, "ground_state": {"method": "r²SCAN+rVV10", "program": "dft", "energy_above_hull_meV_per_atom": 33, "magnetic_order": "none"}, "notes_on_the_results": {"notes": ["The free electrons' plasma energy is 4.20 eV (5.1 across c and 0.9 along c). The plasmon is given for light polarised across c, where the crystal conducts best. That polarisation's ε₁ first rises through zero at 1.58 eV, but with an ε₂ of 6.4 that is too damped to count as a plasmon. The lowest zero that is sharp, or has little loss, is the plasmon at 12.26 eV.", "Up to 8 eV, the mean ε₂ of the transitions between bands has a local peak of 27 at 2.7 eV. For light polarised across c, the ε₂ of the transitions between bands is already over 1 at 0.3 eV, the lowest energy that is looked at, so no onset is given. A clear window, in which it stays under 1 just above the plasmon, is looked for only where the plasmon lies under 5 eV.", "At 633 nm, depending on the polarisation, it reflects 36% across c and 46% along c, a contrast of 10 points.", "Between 0.5 and 5 eV, a small sphere of it in water absorbs with its most prominent peak at 1.46 eV, where its cross-section for each volume is 17 μm² per μm³ and ε is −3.3 + 6.4i for the polarisation that absorbs most. By 5 eV that cross-section has risen further, to 60. The sphere's plasmon needs ε₁ near −3.5 and a small ε₂.", "From 0.3 eV, the lowest energy that is looked at, to 1.37 eV the crystal is hyperbolic: ε₁ is negative for one polarisation and positive for another, and in both larger in size than ε₂. The loss matters least at 1.06 eV, where ε is −26 + 8.2i across c and 15 + 4.9i along c. Its upper end is set by the negative ε₁, and just beyond it ε is −5.8 + 5.9i across c."]}, "run_times": {"this_property": ["r²SCAN+rVV10 single point with independent-particle optics (8 atoms, 256 k-points, 128-point k-mesh for the optics, 125 bands, k·p interpolation between the k-points): 2.0 min on 4 vCPUs (AMD EPYC)."]}}